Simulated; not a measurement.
{"formula": "ZnBeTe2", "space_group": "Pmc2_1", "property": "infrared spectrum", "method": {"name": "r²SCAN+rVV10, from the harmonic vibrations at Γ and the Born charges, with the response to a field in r²SCAN", "program": "dft", "known_error": "In our tests of r²SCAN on 200 measured infrared and Raman lines of 41 crystals, half of the frequencies were within 1.6% and nine in ten within 7%, soft ones worst, but no intensity was compared with a measurement."}, "notes": ["By symmetry, the optical modes are 4A2, seen in Raman spectra alone; and 7A1 + 3B1 + 7B2, seen in both Raman and infrared spectra.", "Only a few kinds of bond are examined in naming a mode's motion, so it may also stretch others.", "The lines are at their harmonic, transverse frequencies. Stability away from Γ wasn't calculated. Intensities are areas, averaged over directions and for a mole of the formula as it's written. A relative one has the largest as 100, and is null where symmetry forbids the line. Brackets give the direction of the field that is absorbed. Only the main shares of the kinetic energy are given.", "The values leave out spin–orbit coupling.", "The remaining notes are on the crystal's structure and ground state.", "The gap in r²SCAN+rVV10 is typically 20 to 30% too narrow, by our tests.", "With spin–orbit coupling a gap in r²SCAN+rVV10 is usually too narrow, so it needn't be nearer the real one than the gap without."], "values": {"infrared_active_lines": 17, "strongest_line_cm-1": 404, "its_intensity_km_per_mol": 295, "total_intensity_km_per_mol": 1009, "highest_polar_longitudinal_frequency_cm-1": 485, "lines": [{"frequency_cm-1": 48, "symmetry": "A2", "relative_intensity": null, "raman_active": true, "kinetic_energy": "Te 61%, Zn 39%"}, {"frequency_cm-1": 53, "symmetry": "A1 (∥ c)", "relative_intensity": 0, "raman_active": true, "kinetic_energy": "Te 72%, Zn 26%"}, {"frequency_cm-1": 60, "symmetry": "A2", "relative_intensity": null, "raman_active": true, "kinetic_energy": "Te 95%"}, {"frequency_cm-1": 74, "symmetry": "B1 (∥ a)", "relative_intensity": 0, "raman_active": true, "kinetic_energy": "Te 76%, Zn 21%"}, {"frequency_cm-1": 79, "symmetry": "B2 (∥ b)", "relative_intensity": 0, "raman_active": true, "kinetic_energy": "Te 70%, Zn 28%"}, {"frequency_cm-1": 102, "symmetry": "A1 (∥ c)", "relative_intensity": 2, "raman_active": true, "kinetic_energy": "Te 73%, Zn 23%"}, {"frequency_cm-1": 130, "symmetry": "B2 (∥ b)", "relative_intensity": 1, "raman_active": true, "kinetic_energy": "Te 86%"}, {"frequency_cm-1": 144, "symmetry": "A1 (∥ c)", "relative_intensity": 0, "raman_active": true, "kinetic_energy": "Te 98%"}, {"frequency_cm-1": 152, "symmetry": "B2 (∥ b)", "relative_intensity": 0, "raman_active": true, "kinetic_energy": "Te 97%"}, {"frequency_cm-1": 183, "symmetry": "A1 (∥ c)", "relative_intensity": 0, "raman_active": true, "kinetic_energy": "Zn 68%, Te 32%"}, {"frequency_cm-1": 184, "symmetry": "B1 (∥ a)", "relative_intensity": 16, "raman_active": true, "kinetic_energy": "Zn 59%, Te 41%"}, {"frequency_cm-1": 185, "symmetry": "A2", "relative_intensity": null, "raman_active": true, "kinetic_energy": "Zn 61%, Te 39%"}, {"frequency_cm-1": 188, "symmetry": "B2 (∥ b)", "relative_intensity": 21, "raman_active": true, "kinetic_energy": "Zn 68%, Te 32%"}, {"frequency_cm-1": 190, "symmetry": "A1 (∥ c)", "relative_intensity": 22, "raman_active": true, "kinetic_energy": "Zn 60%, Te 40%"}, {"frequency_cm-1": 193, "symmetry": "B2 (∥ b)", "relative_intensity": 5, "raman_active": true, "kinetic_energy": "Zn 67%, Te 33%"}, {"frequency_cm-1": 404, "symmetry": "B1 (∥ a)", "relative_intensity": 100, "raman_active": true, "kinetic_energy": "Be 94%", "motion": "stretches Be–Te"}, {"frequency_cm-1": 410, "symmetry": "A2", "relative_intensity": null, "raman_active": true, "kinetic_energy": "Be 95%", "motion": "stretches Be–Te"}, {"frequency_cm-1": 428, "symmetry": "A1 (∥ c)", "relative_intensity": 51, "raman_active": true, "kinetic_energy": "Be 95%", "motion": "stretches Be–Te"}, {"frequency_cm-1": 446, "symmetry": "A1 (∥ c)", "relative_intensity": 48, "raman_active": true, "kinetic_energy": "Be 97%", "motion": "stretches Be–Te"}, {"frequency_cm-1": 454, "symmetry": "B2 (∥ b)", "relative_intensity": 11, "raman_active": true, "kinetic_energy": "Be 98%", "motion": "stretches Be–Te"}, {"frequency_cm-1": 470, "symmetry": "B2 (∥ b)", "relative_intensity": 63, "raman_active": true, "kinetic_energy": "Be 97%", "motion": "stretches Be–Te"}]}, "structure": {"cell": {"a": 4.118, "b": 7.172, "c": 6.815}, "sites": [["Zn", "2a", 0, 0.1702, 0], ["Be", "2b", 0.5, 0.3381, 0.4963], ["Te", "2a", 0, 0.1796, 0.385], ["Te", "2b", 0.5, 0.3486, 0.8568]], "relaxed_in": "r²SCAN+rVV10", "starting_structure": "a calculated one from the Alexandria database"}, "ground_state": {"method": "r²SCAN+rVV10", "program": "dft", "energy_above_hull_meV_per_atom": 18, "magnetic_order": "none"}, "notes_on_the_results": {"notes": ["The Born charges, as means over directions and each element's atoms, are 1.88 for Zn, 1.49 for Be and −1.68 for Te."]}, "run_times": {"this_property": ["r²SCAN+rVV10 finite-difference Γ-point phonons with their ground state (8 atoms, 72 k-points): 88 s on 16 vCPUs (Intel Xeon).", "r²SCAN DFPT permittivity and Born charges with their ground state (8 atoms, 72 k-points, further k-points of its own for the field's response): 32 s on 16 vCPUs (AMD EPYC).", "Together these used 32 vCPU-minutes."]}}